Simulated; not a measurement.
{"formula": "BaZn2Si2O7", "space_group": "Cmcm", "property": "point defect", "of": {"defect": "Si on Zn's site"}, "method": {"name": "r²SCAN supercell at one k-point, searched from several starting structures in PBEsol, corrected for its size, and set against HSE06's band edges", "program": "VASP 6.6.1, with our DFT code for the band edges and the permittivity, and pydefect 0.10.1 for the correction", "known_error": "This sort of defect wasn't checked systematically, but donors' levels deeper than 0.1 eV were 0.4 eV from measured ones on average, and anion vacancies' 0.6 eV; formation energies were 0.5 eV off for Schottky and Frenkel pairs, nearly all in halides, and a like calculation of neutral oxygen vacancies was 0.8 eV off."}, "notes": ["Charges from +2 to 0 were calculated, in a supercell of 72 atoms whose images lie 10.1 Å apart. There, at one mean-value k-point, away from Γ, VASP relaxed ten defect structures with PBEsol, and then, with r²SCAN, the best at each charge that the defect held. A relaxation stops, often at its first step in the second functional, once it is predicted to gain under 4 meV more in the first or 8 meV in the second, and that gain is counted. One that runs out of steps may have up to 50 meV left. The size correction (after Kumagai and Oba) uses a static permittivity of 8.1 to 10.4 by axis.", "The remaining notes are on the crystal's structure and ground state.", "The gap in r²SCAN is typically 20 to 30% too narrow, by our tests."], "caution": "Some of these results are doubtful; see the notes after them.", "structure": {"cell": {"a": 12.96, "b": 7.838, "c": 6.625}, "sites": [["Ba", "4c", 0, 0.2335, 0.25], ["Zn", "8e", 0.2747, 0, 0], ["Si", "8g", 0.1187, 0.7962, 0.25], ["O", "4c", 0, 0.881, 0.25], ["O", "8g", 0.1929, 0.9663, 0.25], ["O", "16h", 0.1317, 0.3104, 0.5445]], "relaxed_in": "r²SCAN", "starting_structure": "a calculated one from the Materials Project"}, "values": {"host_band_gap_eV": 5.27, "stable_charges": [2, 0], "further_charges_may_be_stable": true, "transition_levels": [{"charges": "+2/0", "above_valence_band_eV": 4.33, "below_conduction_band_eV": 0.94}], "formation_energy_with_fermi_level_at_valence_band_top_eV": {"+2": -5.21, "0": 3.45}, "formation_energy_with_fermi_level_in_mid_gap_eV": 0.06, "growth_for_these_energies": {"favours_the_defect": "most", "chemical_potentials_from_elements_at_0_K_eV": {"Si": -2.31, "Zn": 0.0}, "in_equilibrium_with": ["elemental Zn", "solid BaZnSi₃O₈ (structure by analogy)", "solid Ba₂ZnSi₂O₇ from the Materials Project"]}, "opposite_growth": {"chemical_potentials_from_elements_at_0_K_eV": {"Si": -7.03, "Zn": -2.2}, "in_equilibrium_with": ["O₂ gas at 1000 K and 1 bar", "solid Zn₂SiO₄ from the Materials Project", "solid Ba₂ZnSi₂O₇ from the Materials Project"], "adds_to_formation_energy_eV": 2.52}}, "ground_state": {"method": "r²SCAN", "program": "our DFT code", "energy_above_hull_meV_per_atom": 0, "magnetic_order": "none"}, "notes_on_the_results": {"notes": ["Aligned by the mean electrostatic potential, HSE06's valence-band top lies 0.90 eV below r²SCAN's, and its conduction-band bottom 0.37 eV above r²SCAN's, whose gap is 4.00 eV with the supercell's settings. Unless it is said below, a deep level stays put while those edges move, so its depth changes by that edge's shift.", "The level (+2/0) takes more than one electron at once, but there the charge +1 lies 0.03 eV higher with its electron self-trapped (and its self-interaction taken out), so near that a negative U isn't shown.", "At a charge of +2, it has 4 O at 1.63 to 1.66 Å, where Zn had 4 O at 1.94 to 1.98 Å. At a charge of 0, it has 3 O at 1.67 to 1.70 Å, where Zn had 4 O at 1.94 to 1.98 Å (of which 1 O is now 3.28 Å away), and lies 1.0 Å off the site, and one O atom has moved 1.1 Å off its site.", "The following capture's numbers are only for information, and aren't settled, since one of its two states is never stable. At a charge of +1 the defect can capture a hole from the valence-band top, which frees 4.36 eV. The atoms then move, by 5.2 amu^½ Å in mass-weighted distance, and give 1.46 eV to phonons, so the emission peaks at 2.91 eV. Of that relaxation, 0.43 eV is the correction for the cell's size, mostly for the ions' polarisation beyond it. The motion and its forces are only those within the cell. By the forces that set off that motion, the phonons' mean energy is 58 meV, and so the Huang–Rhys factor is 25. That makes the band 0.68 eV wide at half its height in the cold, and 0.76 eV at 300 K. The two states' parabolas cross 1.5 eV up, which is the classical barrier to capture without light. Any error in HSE06's gap passes into these energies. This capture is at the level (+2/+1), 4.36 eV above the valence-band top and 0.90 eV below the conduction-band bottom. That isn't among the levels above, since the state at a charge of +1 misses being stable by 0.03 eV where it comes nearest. In that state the electron traps itself. 46% of its orbital is on one Zn, with 30% in all on four O nearby. The Zn's 4 bonds to O, of 1.91 to 2.26 Å, lengthen by between 0.10 and 0.37 Å.", "At a charge of 0 at least one starting structure didn't settle, or rearranged the whole cell, and is left out. No run was made at a negative charge, since the search stops where PBEsol shows no level of the defect's own for more electrons, so such a state isn't ruled out.", "With the Fermi level at the valence-band top, the formation energy is −0.85 eV at a charge of +1. By these runs that charge is never stable.", "O₂ is taken as no richer than at 1000 K and 1 bar, and all else is at 0 K. With the Fermi level less than 2.61 eV above the valence-band top its energy is below zero, so it would form until it had pushed the Fermi level back.", "Only the nearest neighbours are listed, so longer bonds may be left out. HSE06 often makes so wide a gap too narrow, by a few tenths of an eV or, in the widest, by over 2 eV, so levels may lie further from one edge or both than is given, and one just inside the true gap may be missed. The edges' error also passes into the formation energies of charged states, and of those with a shallow or localised carrier.", "The remaining notes are on the crystal's structure and ground state.", "The crystal's relaxation began in space group Cmc2_1 with 24 atoms in the primitive cell, and ended within 0.03 Å of the higher symmetry of space group Cmcm."]}, "run_times": {"this_property": ["Our DFT code, r²SCAN single point (24 atoms, 36 k-points): 12 s on 4 vCPUs (AMD EPYC).", "Our DFT code, HSE06 single point with band energies (24 atoms, 3×3×3 k-mesh, bands at 1 k-point): 62 s on 16 vCPUs (AMD EPYC).", "Our DFT code, r²SCAN single point with band energies (24 atoms, 64 k-points, bands at 4 k-points): 19 s on 4 vCPUs (AMD EPYC).", "Our DFT code, r²SCAN DFPT Γ-point phonons, permittivity and Born charges with their ground state (24 atoms, 36 k-points, further k-points of its own for the field's response): 44 s on 16 vCPUs (AMD EPYC).", "pydefect, finite-size charge corrections, 12 runs: 2 to 6 s each on 4 vCPUs, summing to 41 s.", "Its runs, timed or not, include those on the perfect crystal, and any on an element, but not those behind its hull of competing phases."]}}